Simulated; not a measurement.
{"formula": "Hf3ZrIr12", "space_group": "P4/mmm", "property": "Mössbauer parameters", "of": {"nucleus": "193Ir"}, "method": {"name": "r²SCAN", "program": "dft", "known_error": "These runs use's own PAW data, which differ from the ground state's."}, "notes": ["Spin–orbit coupling is left out, which can move the gradients at and beside Hf and Ir. In our tests it moved some heavy elements' by next to nothing, and Bi's in Bi₂Se₃ by over half."], "caution": "Some of these results are doubtful; see the notes after them.", "structure": {"cell": {"a": 3.946, "c": 15.78}, "sites": [["Hf", "1a", 0, 0, 0], ["Hf", "2g", 0, 0, 0.2495], ["Zr", "1b", 0, 0, 0.5], ["Ir", "1c", 0.5, 0.5, 0], ["Ir", "1d", 0.5, 0.5, 0.5], ["Ir", "2h", 0.5, 0.5, 0.2497], ["Ir", "4i", 0, 0.5, 0.1248], ["Ir", "4i", 0, 0.5, 0.3742]], "relaxed_in": "r²SCAN", "starting_structure": "a guess, made by putting other elements into another crystal's structure, and relaxing or resizing it with learned potentials"}, "values": {"sites": {"Ir1": {"isomer_shift_mm_per_s": 0.54, "quadrupole_splitting_mm_per_s": -0.52, "Vzz_1e21_V_per_m2": -3.35, "asymmetry": 0, "Vzz_axis": "along c"}, "Ir2": {"isomer_shift_mm_per_s": 0.63, "quadrupole_splitting_mm_per_s": -0.83, "Vzz_1e21_V_per_m2": -5.4, "asymmetry": 0, "Vzz_axis": "along c"}, "Ir3": {"isomer_shift_mm_per_s": 0.54, "quadrupole_splitting_mm_per_s": -0.41, "Vzz_1e21_V_per_m2": -2.63, "asymmetry": 0, "Vzz_axis": "along c"}, "Ir4": {"isomer_shift_mm_per_s": 0.54, "quadrupole_splitting_mm_per_s": -0.52, "Vzz_1e21_V_per_m2": -3.37, "asymmetry": 0.05, "Vzz_axis": "at right angles to c"}, "Ir5": {"isomer_shift_mm_per_s": 0.58, "quadrupole_splitting_mm_per_s": -0.6, "Vzz_1e21_V_per_m2": -3.86, "asymmetry": 0.08, "Vzz_axis": "at right angles to c"}}, "mean_isomer_shift_mm_per_s": 0.56}, "ground_state": {"method": "r²SCAN", "program": "dft", "energy_above_hull_meV_per_atom": 0, "magnetic_order": "none"}, "notes_on_the_results": {"notes": ["The parameters are for atoms at rest. Velocities are for the γ ray of 73 keV. The splitting has the sign of eQVzz, for the ground level's tabulated quadrupole moment Q of +751 mb (Stone, IAEA, INDC(NDS)-0833, 2021). A site's number counts its element's sites in the structure's order.", "At Ir1, a coarser mesh of k-points changes the quadrupole splitting by 0.07 mm/s.", "At Ir3, a coarser mesh of k-points changes the quadrupole splitting by 0.04 mm/s.", "At Ir4, a coarser mesh of k-points changes the quadrupole splitting by 0.08 mm/s.", "At Ir5, a coarser mesh of k-points changes the quadrupole splitting by 0.08 mm/s.", "By Löwdin's projections in the DFT code, Ir2's d orbitals hold 7.93 electrons, and dxy + dx²−y² − (dxz + dyz)/2 − dz² is +0.09, with z along the axis of Vzz; Ir4's d orbitals hold 7.91 electrons, and dxy + dx²−y² − (dxz + dyz)/2 − dz² is +0.09, with z along the axis of Vzz; Ir5's d orbitals hold 7.92 electrons, and dxy + dx²−y² − (dxz + dyz)/2 − dz² is +0.09, with z along the axis of Vzz. These counts move charge from anions to cations, so they compare only between sites with like neighbours, and to about 0.03 electron. A positive imbalance makes Vzz more positive, but uneven p orbitals, which aren't counted, often outweigh it.", "The isomer shift is against Ir metal, from the density at the nucleus by a straight line that is fitted to the measured shifts of 7 sites. So few sites make the known error itself unsure, and five of them are complex ions, which we calculated in salts of our own choice."]}, "run_times": {"this_property": ["r²SCAN single point with electric field gradients (16 atoms, 768 k-points): 76 s on 4 vCPUs (Intel Xeon).", "r²SCAN single point with electric field gradients on a coarser k-mesh as a check (16 atoms, 392 k-points): 72 s on 4 vCPUs (Intel Xeon).", "r²SCAN single point (16 atoms, 864 k-points): 19 s on 16 vCPUs (AMD EPYC).", "Together these used 15 vCPU-minutes."]}}